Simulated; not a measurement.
{"formula": "CdZnTe2", "space_group": "P-4m2", "property": "Seebeck coefficient against doping and temperature", "of": {"carriers": "electrons"}, "method": {"name": "Boltzmann equation at a constant relaxation time, on HSE06's bands with spin–orbit coupling, as our own script fitted them to its levels and r²SCAN's", "program": "The DFT code and BoltzTraP2 26.3.1"}, "notes": ["BoltzTraP2 interpolated the bands from 136 k-points that symmetry leaves distinct, and misses further points near the edges by about 1 meV.", "Each mass is that of one parabolic band with as many electrons and the same conductivity or Seebeck coefficient.", "The values without an axis are for grains of all orientations side by side.", "While one sign of carrier conducts, the coefficient depends on how the relaxation time changes with energy, and not on its length. The second set of values has scattering in proportion to the density of states, which in doped crystals missed measurements by more, nearly always falling short, and sometimes had the wrong sign.", "Doping only moves the Fermi level in the static crystal's bands, which is crude at 10²¹ per cm³. Phonon drag and polarons are left out, and whether the crystal can be so doped or so heated isn't calculated.", "The remaining notes are on the crystal's structure and ground state.", "The gap in r²SCAN+rVV10 is typically 20 to 30% too narrow, by our tests.", "With spin–orbit coupling a gap in r²SCAN+rVV10 is usually too narrow, so it needn't be nearer the real one than the gap without."], "caution": "Some of these results are doubtful; see the notes after them.", "structure": {"cell": {"a": 4.436, "c": 6.346}, "sites": [["Cd", "1a", 0, 0, 0], ["Zn", "1c", 0.5, 0.5, 0.5], ["Te", "2g", 0, 0.5, 0.2705]], "relaxed_in": "r²SCAN+rVV10", "starting_structure": "an ordered model of a disordered alloy, made by putting other elements into a structure from the Materials Project or the Crystallography Open Database and relaxing it with the learned potential PET-OMat"}, "values": {"net_doping_per_cm3": [1e+18, 1e+19, 1e+20, 1e+21], "seebeck_coefficient_microvolt_per_K": {"300 K": [-215, -72, null, null], "600 K": [-304, -132, -47, null], "900 K": [-362, -180, -78, null]}, "seebeck_coefficient_with_scattering_by_density_of_states_microvolt_per_K": {"300 K": [-166, -39, null, null], "600 K": [-248, -82, 4, null], "900 K": [-298, -118, 0, null]}, "seebeck_coefficient_by_axis_microvolt_per_K": {"a": {"300 K": [-215, -72, null, null], "600 K": [-304, -132, -47, null], "900 K": [-362, -180, -80, null]}, "c": {"300 K": [-215, -72, null, null], "600 K": [-304, -132, -45, null], "900 K": [-362, -179, -74, null]}}, "conductivity_over_relaxation_time_1e18_per_ohm_m_s": {"300 K": [0.24, 2.1, null, null], "600 K": [0.22, 2.0, 14, null], "900 K": [0.2, 1.9, 13, null]}, "conductivity_over_relaxation_time_by_axis_1e18_per_ohm_m_s": {"a": {"300 K": [0.25, 2.2, null, null], "600 K": [0.23, 2.1, 14, null], "900 K": [0.21, 1.9, 14, null]}, "c": {"300 K": [0.23, 2.0, null, null], "600 K": [0.21, 1.9, 13, null], "900 K": [0.19, 1.8, 12, null]}}, "undoped_seebeck_coefficient_microvolt_per_K": {"900 K": -547}, "undoped_seebeck_coefficient_with_scattering_by_density_of_states_microvolt_per_K": {"900 K": -852}, "undoped_seebeck_coefficient_by_axis_microvolt_per_K": {"a": {"900 K": -552}, "c": {"900 K": -538}}, "undoped_conductivity_over_relaxation_time_1e18_per_ohm_m_s": {"900 K": 0.00027}, "undoped_conductivity_over_relaxation_time_by_axis_1e18_per_ohm_m_s": {"a": {"900 K": 0.00028}, "c": {"900 K": 0.00026}}, "undoped_carriers_of_each_sign_per_cm3": {"900 K": 1100000000000000.0}, "fermi_level_above_the_conduction_band_bottom_eV": {"300 K": [0.01, 0.14, null, null], "600 K": [-0.05, 0.12, 0.5, null], "900 K": [-0.13, 0.09, 0.48, null]}, "conductivity_mass_in_electron_masses": {"300 K": [0.12, 0.13, null, null], "600 K": [0.13, 0.14, 0.21, null], "900 K": [0.14, 0.15, 0.21, null]}, "seebeck_mass_in_electron_masses": {"300 K": [0.11, 0.11, null, null], "600 K": [0.11, 0.12, 0.17, null], "900 K": [0.12, 0.12, 0.2, null]}, "highest_power_factor_over_relaxation_time_1e10_W_per_m_K2_s": {"300 K": 1.3, "600 K": 3.5, "900 K": 8.7}, "doping_at_that_power_factor_per_cm3": {"300 K": 3e+18, "600 K": 1e+19, "900 K": 1e+20}, "seebeck_coefficient_at_that_power_factor_microvolt_per_K": {"300 K": -135, "600 K": -134, "900 K": -78}, "with_a_coefficient_of_at_least_100_microvolt_per_K": {"highest_power_factor_over_relaxation_time_1e10_W_per_m_K2_s": {"900 K": 6.5}, "doping_at_that_power_factor_per_cm3": {"900 K": 3e+19}, "seebeck_coefficient_at_that_power_factor_microvolt_per_K": {"900 K": -120}}, "gap_of_these_bands_eV": 1.52}, "ground_state": {"method": "r²SCAN+rVV10", "program": "dft", "energy_above_hull_meV_per_atom": 12, "magnetic_order": "none"}, "notes_on_the_results": {"notes": ["The bands are r²SCAN's, corrected by a fit to HSE06's own levels at 43 k-points. Near the edges the fit misses a point that is left out of it by about 1 meV, on average.", "The bands have a gap of 1.52 eV, against a gap of 1.15 eV in r²SCAN with spin–orbit coupling.", "Within 0.3 eV of their bottom, the conduction bands have minima at Γ (one valley).", "The undoped values hang on the gap, and the coefficient above all on the assumption that electrons and holes have the same relaxation time. At 900 K they hold only for a perfect crystal, since a real one's defects can outnumber so few carriers. At 900 K the coefficient can be tens of μV/K off, since the sums count no state over 18 kT from the Fermi level. At 300 and 600 K the gap is too wide for the sums to give them.", "A null Seebeck coefficient at one doping is where the Fermi level would lie over 0.5 eV beyond the gap, which wasn't calculated.", "The highest power factor is sought among the dopings of 10¹⁷ to 10²¹ per cm³ that give the coefficient the carriers' own sign, and leave the Fermi level within 0.5 eV of the gap. At 900 K it is still rising at one of those limits. At 900 K its coefficient is under 100 μV/K in size, so the carriers' own conduction of heat would leave a poor thermoelectric.", "The remaining notes are on the crystal's structure and ground state.", "Another structure of this formula, one from the Materials Project in space group I-42d, lies 8 meV per atom below the crystal."], "on_the_method": {"known_error": "In our only tests with gaps over 1 eV in r²SCAN, on three oxides and TiCoSb, whose gaps reach 2.2 eV, it fell short of all 14 measured coefficients, typically by a third."}}, "run_times": {"this_property": ["r²SCAN single point, 2 runs (4 atoms): 5 s (72 k-points) and 7 s (294 k-points) on 4 vCPUs (AMD EPYC).", "r²SCAN single point with band energies, 2 runs (4 atoms, 72 k-points): 4 s (bands at 13 k-points) and 10 s (bands at 66 k-points) on 4 vCPUs (AMD EPYC).", "r²SCAN+SOC single point with band energies, 6 runs (4 atoms, 72 k-points): from 13 s (bands at 10 k-points) to 23 s (bands at 60 k-points) on 4 vCPUs (Intel Xeon), summing to 1.8 min.", "Gaussian-process model of a hybrid's correction to the bands, 3 runs: 1 s each on 4 vCPUs (AMD EPYC), summing to 3 s.", "HSE06+SOC single point with band energies, 2 runs (4 atoms, 75 k-points, light settings): 56 s (bands at 18 k-points) and 87 s (bands at 13 k-points) on 16 vCPUs (AMD EPYC).", "BoltzTraP2, band interpolation and Boltzmann transport (4 atoms, 10 bands, 136 irreducible k-points): 11 s on 4 vCPUs (AMD EPYC).", "BoltzTraP2, band interpolation and search for valleys (4 atoms, 10 bands, 136 irreducible k-points): 10 s on 4 vCPUs (AMD EPYC).", "Together these used 49 vCPU-minutes."]}}